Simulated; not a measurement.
{"formula": "Na3LiWO5", "space_group": "P-1", "property": "Bader charges", "method": {"name": "r²SCAN, with Bader's analysis of the density", "program": "our DFT code", "known_error": "In our tests on over 100 crystals, our DFT code's and VASP's mean charges of an element differed by 0.01 e in the median, and by about 0.3 e at most, in perchlorates, where our DFT code's match a calculation with all the electrons."}, "notes": ["Sites are numbered by element in the order of the structure's list, and are given only where an element's atoms differ by 0.05 e or more.", "A Bader charge is not an oxidation state: in a salt it's usually smaller, and in an alloy it also counts how the atoms share the space.", "Our own script averages the atoms' charges, and gives any maximum of the density on a bond between two like atoms of a non-metal or metalloid to those atoms.", "The values leave out spin–orbit coupling.", "The remaining notes are on the crystal's structure and ground state.", "In a wide-gap oxide of Ti, V, Nb, Ta, Mo or W, the gap in r²SCAN is typically 0 to 15% below the measured edge of absorption, by our tests."], "values": {"mean_charges_e": {"Na": 0.87, "Li": 0.9, "W": 3.09, "O": -1.32}, "charges_of_unlike_sites_e": {"O1": -1.3, "O2": -1.35, "O3": -1.35, "O4": -1.37, "O5": -1.23}, "mean_basin_volumes_Å3": {"Na": 7.8, "Li": 3.2, "W": 8.8, "O": 15.5}}, "structure": {"cell": {"a": 5.612, "b": 5.996, "c": 7.48, "alpha": 76.5, "beta": 71.82, "gamma": 73.55}, "sites": [["Na", "2i", 0.019, 0.2466, 0.4896], ["Na", "2i", 0.174, 0.0541, 0.1143], ["Na", "2i", 0.2009, 0.5477, 0.0995], ["Li", "2i", 0.3901, 0.8574, 0.6556], ["W", "2i", 0.4007, 0.3392, 0.7077], ["O", "2i", 0.1472, 0.1676, 0.772], ["O", "2i", 0.1518, 0.6201, 0.7749], ["O", "2i", 0.3455, 0.9202, 0.3931], ["O", "2i", 0.3492, 0.4496, 0.4236], ["O", "2i", 0.4879, 0.2686, 0.9325]], "relaxed_in": "r²SCAN", "starting_structure": "a calculated one from the Materials Project"}, "ground_state": {"method": "r²SCAN", "program": "our DFT code", "energy_above_hull_meV_per_atom": 0, "magnetic_order": "none"}, "run_times": {"this_property": ["Our DFT code, r²SCAN single point with Bader charges (20 atoms, 196 k-points): 13 s on 16 vCPUs (AMD EPYC)."]}}